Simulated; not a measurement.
{"fragment": "OH", "formula": "HO", "covered_by": "hfac*, 3 in the cell, or 1.9 a nm²", "abbreviations": {"hfac": "hexafluoroacetylacetonate, C5HO2F6"}, "face": "Ir(111)", "about": "Part of a network of reactions for the thermal atomic layer deposition of Ir on itself. The slab was cut from the crystal at rev-vdW-DF2's lattice (a = 3.859 Å), and is 11.1 Å thick, with its lowest 67% of atoms held. In rev-vdW-DF2's tests of this slab with Cl, CO and an adatom, a finer k-mesh than the energies' moved an energy of adsorption by up to 0.02 eV (1.0%), a wider cell (where the site was the same) by 0.05 eV (2.3%), and more held layers by 0.06 eV (2.9%), where the percentages are of those energies' mean size.", "method": "Plane-wave PAW DFT in our DFT code. rev-vdW-DF2 made the structures and vibrations, from starts that learned potentials proposed, and r²SCAN+rVV10, optB88-vdW and RPBE are single points on those structures. optB88-vdW is close kin to rev-vdW-DF2, so their agreement shows little. RPBE has no dispersion, so it binds large fragments too weakly, to the slab and to each other. A star marks what is adsorbed. Energies are electronic, with no zero-point energy unless they say so. PET-MAD ran with D3 dispersion. The slab is Ir150, with its lowest 100 atoms held, in a cell of 1.61 nm² by 30 Å, with a dipole correction. Its k-mesh is 2×2 shifted for structures and 3×3 shifted for energies, which are extrapolated from a Gaussian smearing of 0.2 eV. Each energy had a search for lower electronic states. rev-vdW-DF2's also tested for a magnet, and the other methods have spin only where it found one. In a bond or a structure the slab's atoms are marked (s) and the layer's (l), and z is from the slab's highest atom under the layer alone. Atoms count as bonded within 1.22 times the sum of their covalent radii plus 0.1 Å, and hollows of different stacking aren't told apart. Wavenumbers are with the slab held still, so by the reduced mass the stretch of a bond to one of its atoms is too low, by up to about half where that atom is much the lighter. The layer is held still too, so the stretch of a heavy atom's bond to one of its light atoms can be several times too low. The layer's copies are spectators, and whatever the equation names is added to them. Every structure has that same count, which stay whole on the slab but are arranged anew, and its energy is taken against the layer alone, as its own search arranged it, which needn't be the lowest way. What is added can squeeze the spectators into the rest of a small cell, which can cost more than on a wide face at this coverage. Only a metal atom that is added, bare or in a complex, may bond to spectators, and not if one of its ligands is their like. Any other bond to one counts as another species, and so as another step. Whether such a layer would form, or last at a process's temperature, isn't tested here.", "the_layer_alone_in_rev-vdW-DF2": {"copies_by_their_bonds": {"C to 1 Ir (×2); O to 1 Ir (×2)": 3}}, "known_errors": ["Against 9 binding energies of H, O and small molecules on Ru, Rh and Ir, derived from measurements, the mean absolute error was 0.33 eV (29% of the mean size) in rev-vdW-DF2, 0.49 (43%) in r²SCAN+rVV10, 0.33 (29%) in optB88-vdW and 0.29 (25%) in RPBE. In rev-vdW-DF2, all of them were too strong. RPBE's error is mostly that of NH₃ and two alkanes, which it binds too weakly or not at all. In rev-vdW-DF2, 7 differences between them of over 0.2 eV (0.61 on average) were 25% off, and 100% had the right sign. So rev-vdW-DF2 missed our pass mark (0.2 eV and 25%, with differences under 50% off and 85% right in sign). Trends between faces are barely tested. No measured case had a halogen, a precursor or a large ligand, or was on Mo or a compound.", "That check is of clean faces. Among spectators only two values were checked, water's binding among O on Ru and CO's barrier to burning among O on Rh (with 0.44 of a layer, against the measured 0.5), and the mean absolute error was 0.18 eV (20% of the mean size) in rev-vdW-DF2, 0.33 (37%) in r²SCAN+rVV10, 0.18 (21%) in optB88-vdW and 0.27 (30%) in RPBE. These are too few for a pass.", "A lower arrangement may exist. A fragment that is no step's reactant has seldom had such a start.", "Of 161 random states and tops on covered faces, a search twice as long from another seed found one lower by over 0.1 eV for 29 (18%), by 1.12 eV at most, and only a higher one for 25. It found one for 1 of the 2 that had none.", "In 14 random cases with no spin in the narrower cells, VASP's r²SCAN+rVV10 gave the saddles' heights over their two ends within 0.008 eV of this program's on average (1.0% of their mean size), and 0.04 eV at worst."], "search": "The learned potential PET-MAD relaxed 73 starts, and then 32 changes to the lowest. Some were set aside, as it bonded to a spectator (7 starts); a spectator broke up (3 starts). Another learned potential relaxed the lowest again. DFT relaxed 4 of the proposed structures.", "reaction": "H2O(g) → OH* + 0.5 H2(g)", "its_energy_eV": {"covered": {"rev-vdW-DF2": 0.13, "r²SCAN+rVV10": -0.04, "optB88-vdW": 0.11, "RPBE": 0.92, "range": "0.96 eV, 320% of their mean size (0.17 eV without RPBE)", "signs": "differ"}, "clean": {"rev-vdW-DF2": 0.2, "r²SCAN+rVV10": 0.1, "optB88-vdW": 0.18, "RPBE": 0.67}}, "rise_from_the_clean_face_eV": {"rev-vdW-DF2": -0.07, "r²SCAN+rVV10": -0.14, "optB88-vdW": -0.07, "RPBE": 0.25, "range": "0.39 eV, 294% of their mean size (0.07 eV without RPBE)", "signs": "differ, but only by RPBE's"}, "in_rev-vdW-DF2": {"bonded": "O to 1 Ir", "bonded_on_the_clean_face": "O to 2 Ir", "bonds_to_the_slab_Å": {"O1–Ir(s)": [1.97]}, "own_bonds_Å": {"O1–H2": 0.98}, "bader_charge_e": -0.37, "bader_charges_e": {"O1": -0.94, "H2": 0.57}, "work_function_eV": {"the_layer_alone": 6.14, "with_it": 6.17}, "wavenumbers_cm-1": "176 213 348 521 982 3522", "to_the_nearest_spectators_Å": ["H2–O(l) 2.11", "O1–H(l) 2.22", "O1–H(l) 2.26"], "structure_Å": "O1 0.00 0.00 1.94; H2 -0.32 -0.87 2.25; Ir(s) 0.03 0.07 -0.02; O(l) -1.42 -2.64 1.91; H(l) -0.82 1.97 2.56; H(l) 2.17 -0.15 2.55"}, "notes": ["Some of the clean face's values are from a cell of another width."], "run_times": ["a search for a fragment's layers with the learned potential PET-MAD (234 atoms): 5,997 s on 16 vCPUs (AMD EPYC).", "anneals by molecular dynamics, and relaxations with a learned potential, and not DFT (192 atoms): 169 s on one shared H100.", "relaxations with a learned potential, and not DFT, 2 runs (192 to 194 atoms): 3 s each on one shared H100.", "rev-vdW-DF2 relaxation of a slab in our DFT code, 9 runs (192 to 194 atoms): 393 to 1,527 s each on 16 vCPUs (AMD EPYC, Intel Xeon).", "a run of our DFT code that needed more memory, 3 runs (192 to 194 atoms): 425 to 560 s each on 16 vCPUs (AMD EPYC, Intel Xeon).", "a run of our DFT code that needed more memory (192 atoms): 1,212 s on 32 vCPUs (AMD EPYC).", "rev-vdW-DF2 single point on a slab in our DFT code, with a search for lower electronic states (192 atoms): 1,584 s on 60 vCPUs (Intel Xeon).", "a search for a fragment's poses with the learned potential PET-MAD (152 atoms): 222 s on 16 vCPUs (AMD EPYC).", "a search for a fragment's poses among spectators with the learned potential PET-MAD (194 atoms): 791 s on 16 vCPUs (Intel Xeon).", "rev-vdW-DF2 single point on a slab in our DFT code, with a search for lower electronic states, 2 runs (192 to 194 atoms): 760 to 1,171 s each on 32 vCPUs (AMD EPYC).", "r²SCAN+rVV10 single point on a slab in our DFT code, with a search for lower electronic states, 2 runs (192 to 194 atoms): 837 to 1,039 s each on 16 vCPUs (AMD EPYC).", "optB88-vdW single point on a slab in our DFT code, with a search for lower electronic states, 2 runs (192 to 194 atoms): 357 to 368 s each on 16 vCPUs (AMD EPYC, Intel Xeon).", "RPBE single point on a slab in our DFT code, with a search for lower electronic states, 2 runs (192 to 194 atoms): 304 to 690 s each on 16 vCPUs (AMD EPYC, Intel Xeon).", "rev-vdW-DF2 single point on a slab in our DFT code, with a search for lower electronic states (192 atoms): 203 s on 16 vCPUs (AMD EPYC).", "rev-vdW-DF2 force constants of an adsorbate by finite differences in our DFT code (194 atoms): 925 s on 16 vCPUs (AMD EPYC)."]}